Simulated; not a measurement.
{"step": "N2O* → N2* + O*", "covered_by": "(MeCp)*, 3 in the cell, or 1.9 a nm²", "abbreviations": {"MeCp": "methylcyclopentadienyl, C6H7"}, "face": "Ir(111)", "about": "Part of a network of reactions for the thermal atomic layer deposition of Ir on itself. The slab was cut from the crystal at rev-vdW-DF2's lattice (a = 3.859 Å), and is 11.1 Å thick, with its lowest 67% of atoms held. In rev-vdW-DF2's tests of this slab with Cl, CO and an adatom, a finer k-mesh than the energies' moved an energy of adsorption by up to 0.02 eV (1.0%), a wider cell (where the site was the same) by 0.05 eV (2.3%), and more held layers by 0.06 eV (2.9%), where the percentages are of those energies' mean size.", "method": "Plane-wave PAW DFT in our DFT code. rev-vdW-DF2 made the structures and vibrations, from starts that learned potentials proposed, and r²SCAN+rVV10, optB88-vdW and RPBE are single points on those structures. optB88-vdW is close kin to rev-vdW-DF2, so their agreement shows little. RPBE has no dispersion, so it binds large fragments too weakly, to the slab and to each other. A star marks what is adsorbed. Energies are electronic, with no zero-point energy unless they say so. PET-MAD ran with D3 dispersion. The slab is Ir150, with its lowest 100 atoms held, in a cell of 1.61 nm² by 27.5 Å, with a dipole correction. Its k-mesh is 2×2 shifted for structures and 3×3 shifted for energies, which are extrapolated from a Gaussian smearing of 0.2 eV. Each energy had a search for lower electronic states. rev-vdW-DF2's also tested for a magnet, and the other methods have spin only where it found one. In a bond or a structure the slab's atoms are marked (s) and the layer's (l), and z is from the slab's highest atom under the layer alone. Atoms count as bonded within 1.22 times the sum of their covalent radii plus 0.1 Å, and hollows of different stacking aren't told apart. Wavenumbers are with the slab held still, so by the reduced mass the stretch of a bond to one of its atoms is too low, by up to about half where that atom is much the lighter. The layer is held still too, so the stretch of a heavy atom's bond to one of its light atoms can be several times too low. The layer's copies are spectators, and whatever the equation names is added to them. Every structure has that same count, which stay whole on the slab but are arranged anew, and its energy is taken against the layer alone, as its own search arranged it, which needn't be the lowest way. What is added can squeeze the spectators into the rest of a small cell, which can cost more than on a wide face at this coverage. Only a metal atom that is added, bare or in a complex, may bond to spectators, and not if one of its ligands is their like. Any other bond to one counts as another species, and so as another step. Whether such a layer would form, or last at a process's temperature, isn't tested here. Each reactant and product is at its lowest found, in a cell of its own with the whole layer. But N2O* was sought by landing the free molecule, so a lower form may lie behind a barrier. A path may pass through such a form, and the values still count from the given one.", "the_layer_alone_in_rev-vdW-DF2": {"copies_by_their_bonds": {"C to 1 Ir (×5)": 3}}, "search": "The learned potential PET-MAD began 18 scans and 40 guesses with the bonds half made, tried tops in 64 further arrangements of the spectators, and refined the lowest. DFT tried 3 of its lowest paths, and a lower one may exist. Moves between sites, of the spectators too, are taken to be faster than the step.", "known_errors": ["Against 15 barriers of small molecules on Ru, Rh, Ir and NiAl, derived from measurements (three are those of functionals that match molecular beams, one of them RPBE), the mean absolute error was 0.41 eV (46% of the mean size) in rev-vdW-DF2, 0.50 (55%) in r²SCAN+rVV10, 0.35 (39%) in optB88-vdW and 0.16 (18%) in RPBE. On average rev-vdW-DF2 put the 7 from the gas 0.56 eV (77%) too low, the 5 splittings on the surface 0.29 eV (31%) too low and the 3 recombinations 0.28 eV (22%) too high. In rev-vdW-DF2, 29 differences between them of over 0.2 eV (0.87 on average) were 58% off, and 86% had the right sign. So rev-vdW-DF2 missed our pass mark (0.2 eV and 25%, with differences under 50% off and 85% right in sign). RPBE met it. Trends between faces are barely tested. No measured case had a halogen, a precursor or a large ligand, or was on Mo or a silicide.", "That check is of clean faces. Among spectators only two values were checked, water's binding among O on Ru and CO's barrier to burning among O on Rh (with 0.44 of a layer, against the measured 0.5), and the mean absolute error was 0.18 eV (20% of the mean size) in rev-vdW-DF2, 0.33 (37%) in r²SCAN+rVV10, 0.18 (21%) in optB88-vdW and 0.27 (30%) in RPBE. These are too few for a pass.", "A lower arrangement may exist. A fragment that is no step's reactant has seldom had such a start.", "Of 161 random states and tops on covered faces, a search twice as long from another seed found one lower by over 0.1 eV for 29 (18%), by 1.12 eV at most, and only a higher one for 25. It found one for 1 of the 2 that had none.", "In 14 random cases with no spin in the narrower cells, VASP's r²SCAN+rVV10 gave the saddles' heights over their two ends within 0.008 eV of this program's on average (1.0% of their mean size), and 0.04 eV at worst."], "outcome": "The top is a saddle that was converged on DFT's forces, with a negative curvature along its mode. DFT relaxations from its two sides gave the structures before and after it. Those could stop at 0.05 eV/Å, so either may be a shelf and no true minimum.", "top_above_the_reactants_eV": {"covered": {"rev-vdW-DF2": 0.03, "r²SCAN+rVV10": 0.04, "optB88-vdW": 0.0, "RPBE": 0.05, "range": "0.05 eV, of values near zero (0.04 eV without RPBE)"}, "clean": {"rev-vdW-DF2": 0.03, "r²SCAN+rVV10": 0.05, "optB88-vdW": 0.02, "RPBE": 0.04}}, "top_above_the_free_molecule_eV": {"covered": {"rev-vdW-DF2": -0.82, "r²SCAN+rVV10": -1.0, "optB88-vdW": -0.91, "RPBE": 0.17, "range": "1.17 eV, 161% of their mean size (0.18 eV without RPBE)", "signs": "differ, but only by RPBE's"}, "clean": {"rev-vdW-DF2": -0.53, "r²SCAN+rVV10": -0.7, "optB88-vdW": -0.57, "RPBE": 0.29}}, "top_above_the_products_eV": {"covered": {"rev-vdW-DF2": 2.05, "r²SCAN+rVV10": 2.23, "optB88-vdW": 2.05, "RPBE": 2.02, "range": "0.21 eV, 10% of their mean size (0.18 eV without RPBE)"}, "clean": {"rev-vdW-DF2": 2.36, "r²SCAN+rVV10": 2.55, "optB88-vdW": 2.38, "RPBE": 2.38}}, "reaction_energy_eV": {"covered": {"rev-vdW-DF2": -2.02, "r²SCAN+rVV10": -2.18, "optB88-vdW": -2.06, "RPBE": -1.97, "range": "0.21 eV, 10% of their mean size (0.16 eV without RPBE)", "signs": "agree"}, "clean": {"rev-vdW-DF2": -2.32, "r²SCAN+rVV10": -2.5, "optB88-vdW": -2.36, "RPBE": -2.34}}, "rise_of_the_top_from_the_clean_face_eV": {"rev-vdW-DF2": -0.3, "r²SCAN+rVV10": -0.3, "optB88-vdW": -0.34, "RPBE": -0.12, "range": "0.22 eV, 83% of their mean size (0.04 eV without RPBE)", "signs": "agree"}, "entrance": "PET-MAD pressed the molecule through the layer onto the slab and lifted it off in several ways, and DFT relaxed only the highest point of the lowest one or two, with the height of its centre held and springs that keep its bonds from stretching far, which can raise it. A point whose layer then moved by over 0.8 Å is passed over, so the easiest way in may be lower. It lay 2.2 Å from the slab, and at -0.30 eV against the free molecule in rev-vdW-DF2. So no clear barrier over the gas was seen, but the potential may hide one further in. In rev-vdW-DF2 it takes 0.7 eV/Å to hold it there, so it's on a steep slope, and the top lies elsewhere. The layer moved by up to 0.4 Å in that relaxation, so a point further in may lie higher.", "rates": {"about": "By transition-state theory, at kT/h over the highest in free energy of the top and the two sides, with no tunnelling, diffusion or count of equivalent paths. Where two fragments meet, a constant is per site, and is to be multiplied by both coverages. The adsorbate's atoms vibrate harmonically on a rigid slab, with imaginary modes and those under 50 cm⁻¹ raised to that, which understates the entropy of what is loosely bound. They leave out the layer's own vibrations and the entropy of its arrangements.", "°C": [200, 300, 400], "forward": {"rev-vdW-DF2_zero_point_change_to_the_top_eV": -0.03, "rev-vdW-DF2_prefactor_over_the_top_at_300_°C_per_s": "7.6e+12", "log10_rate_constant_per_s": {"rev-vdW-DF2": [12.9, 12.9, 12.9], "r²SCAN+rVV10": [12.7, 12.8, 12.8], "optB88-vdW": [13.0, 13.1, 13.1], "RPBE": [12.6, 12.7, 12.8], "range": [0.4, 0.4, 0.3], "range_without_RPBE": [0.3, 0.3, 0.3]}}, "backward": {"rev-vdW-DF2_zero_point_change_to_the_top_eV": -0.04, "rev-vdW-DF2_prefactor_over_the_top_at_300_°C_per_s": "3.5e+12", "log10_rate_constant_per_s": {"rev-vdW-DF2": [-8.8, -5.1, -2.4], "r²SCAN+rVV10": [-10.8, -6.7, -3.8], "optB88-vdW": [-9.1, -5.3, -2.5], "RPBE": [-8.6, -4.9, -2.2], "range": [2.2, 1.8, 1.6], "range_without_RPBE": [2.0, 1.6, 1.4]}}, "from_the_gas": {"about": "Of an ideal gas that is trapped at every collision, and then either leaves or takes this step, on 15 sites a nm². It assumes a free way to where the path begins, which may be a ready hole in the layer, so the real chance may be orders of magnitude lower.", "collisions_per_site_and_s_at_10_Pa": [12000.0, 11000.0, 10000.0], "log10_chance_per_collision_if_the_way_in_is_free": {"rev-vdW-DF2": [0.0, 0.0, 0.0], "r²SCAN+rVV10": [0.0, 0.0, 0.0], "optB88-vdW": [0.0, 0.0, 0.0], "RPBE": [-5.3, -4.9, -4.6], "range": [5.3, 4.9, 4.6], "range_without_RPBE": [0.0, 0.0, 0.0]}}}, "in_rev-vdW-DF2": {"apart": {"N2O*": "N to 1 Ir; O to 1 Ir", "N2*": "N to 1 Ir", "O*": "O to 3 Ir"}, "along_the_path": {"before": {"eV_against_the_top_on_the_structures_mesh": -0.02, "parting_N2–O3_Å": 1.39, "bonded": "N to 1 Ir; O to 1 Ir"}, "top": {"eV_against_the_top_on_the_structures_mesh": 0.0, "parting_N2–O3_Å": 1.52, "bonded": "N to 1 Ir; O to 1 Ir"}, "after": {"eV_against_the_top_on_the_structures_mesh": -1.09, "parting_N2–O3_Å": 3.16, "bonded": "N to 1 Ir; O to 1 Ir"}}, "at_the_top": {"bonds_to_the_slab_Å": {"N1–Ir(s)": [2.0], "O3–Ir(s)": [1.99]}, "own_bonds_Å": {"N1–N2": 1.19, "N2–O3": 1.52}, "bader_charge_e": -0.87, "bader_charges_e": {"N1": -0.33, "N2": 0.06, "O3": -0.6}, "work_function_eV": {"the_layer_alone": 4.01, "with_it": 4.27}, "wavenumbers_cm-1": "392i 120 178 186 378 399 466 656 1605", "to_the_nearest_spectators_Å": ["O3–H(l) 2.32", "O3–H(l) 2.36", "N1–H(l) 2.58"], "structure_Å": "N1 0.00 0.00 1.88; N2 -0.50 0.84 2.56; O3 -1.21 2.00 1.88; Ir(s) 0.12 -0.25 -0.10; Ir(s) -1.25 2.10 -0.11; H(l) -3.22 1.10 2.61; H(l) 0.79 3.16 2.34; H(l) 0.05 -2.53 2.35"}}, "notes": ["Some of the clean face's values are from a cell of another width.", "In RPBE the reactant lies above the free molecule at this structure, so barriers and rates from that state mean little there."], "run_times": ["a search for a fragment's layers with the learned potential PET-MAD (241 atoms): 2,875 s on 16 vCPUs (AMD EPYC).", "anneals by molecular dynamics, and relaxations with a learned potential, and not DFT (189 atoms): 151 s on one shared H100.", "relaxations with a learned potential, and not DFT (189 atoms): 2 s on one shared H100.", "rev-vdW-DF2 relaxation of a slab in our DFT code, 5 runs (189 atoms): 233 to 504 s each on 16 vCPUs (AMD EPYC, Intel Xeon).", "a run of our DFT code that needed more memory, 3 runs (189 to 192 atoms): 253 to 611 s each on 16 vCPUs (AMD EPYC, Intel Xeon).", "rev-vdW-DF2 single point on a slab in our DFT code, with a search for lower electronic states, 3 runs (189 to 192 atoms): 677 to 916 s each on 32 vCPUs (AMD EPYC).", "a search for a fragment's poses with the learned potential PET-MAD (153 atoms): 1,184 s on 16 vCPUs (AMD EPYC).", "a search for a step's saddles with the learned potential PET-MAD, 2 runs (153 to 192 atoms): 1,246 to 2,373 s each on 16 vCPUs (AMD EPYC).", "a search for a fragment's poses among spectators with the learned potential PET-MAD (192 atoms): 2,028 s on 16 vCPUs (Intel Xeon).", "rev-vdW-DF2 search for a saddle and its ends in our DFT code, with the learned potential PET-MAD choosing the steps (192 atoms): 5,441 s on 16 vCPUs (Intel Xeon).", "r²SCAN+rVV10 single point on a slab in our DFT code, with a search for lower electronic states, 2 runs (189 to 192 atoms): 792 to 812 s each on 16 vCPUs (AMD EPYC).", "optB88-vdW single point on a slab in our DFT code, with a search for lower electronic states, 2 runs (189 to 192 atoms): 238 to 284 s each on 16 vCPUs (AMD EPYC).", "RPBE single point on a slab in our DFT code, with a search for lower electronic states, 2 runs (189 to 192 atoms): 157 to 256 s each on 16 vCPUs (AMD EPYC).", "rev-vdW-DF2 single point on a slab in our DFT code, with a search for lower electronic states (189 atoms): 169 s on 16 vCPUs (AMD EPYC).", "rev-vdW-DF2 force constants of an adsorbate by finite differences in our DFT code (192 atoms): 931 s on 16 vCPUs (AMD EPYC)."]}